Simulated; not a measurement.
{"series": "on hydroxylated α-Al₂O₃(0001), with 15.3 bridging OH per nm²: first SiMe₃(NMe₂) binds at O–H and loses NMe₂ as HNMe₂; and in this step HY displaces the grafted silyl group, which leaves with Y", "what_changes": "the molecule HY", "about": "These values are gathered from the members' own records, and the series may have further members that aren't given here. A pair of members is compared in the methods that have both. The methods disagree on it if two put it in opposite orders, each by more than any stated margin, and it's otherwise too close to tell if one is within that margin. Signs are counted likewise. A percentage is null where the mean size is within the margin. Agreement between methods doesn't show that they're right.", "quantities": [{"quantity": "the adsorption energy, in eV", "methods_and_checks": ["Plane-wave PAW DFT on slabs in the DFT code, with no zero-point terms. A learned potential proposed the structures, r²SCAN+rVV10 converged them, and any other method is a single point on those. This sort of step hasn't been checked against measurements. Where 17 of our saddles' energies from the gas were set against experiments, mostly for small molecules on silicon and metals, r²SCAN+rVV10 was off by 0.38 eV on average (70% of their mean size), and too low in 16. On the same structures the error was 0.30 eV (55%) in rev-vdW-DF2, 0.28 eV (51%) in RPBE. RPBE has no dispersion term, so can put a state that dispersion binds, as it does a large adsorbed molecule, far too high. The methods' agreement is therefore also counted without it."], "members": [{"member": "H₂O", "note": "Its own record lists a doubt.", "r²SCAN+rVV10": -0.67, "HSE06-D3(BJ)": -0.63, "rev-vdW-DF2": -0.61, "RPBE": -0.18, "ωB97M-V": -0.62}, {"member": "NH₃", "r²SCAN+rVV10": -0.5, "HSE06-D3(BJ)": -0.49, "rev-vdW-DF2": -0.47, "RPBE": -0.07, "ωB97M-V": -0.48}], "agreement": {"margin": 0.03, "all methods but RPBE": {"on_each_member's_sign": {"agree": 2, "disagree": 0}, "on_each_pair's_order": {"agree": 1, "disagree": 0}}, "all methods": {"on_each_member's_sign": {"agree": 2, "disagree": 0}, "on_each_pair's_order": {"agree": 1, "disagree": 0}}, "HSE06-D3(BJ) against r²SCAN+rVV10": {"on_each_member's_sign": {"agree": 2, "disagree": 0}, "on_each_pair's_order": {"agree": 1, "disagree": 0}, "mean_difference": 0.025, "mean_absolute_difference_as_percent_of_the_mean_size": 4.3, "mean_absolute_difference_in_changes_between_members_as_percent_of_their_mean_size": 17.6}, "rev-vdW-DF2 against r²SCAN+rVV10": {"on_each_member's_sign": {"agree": 2, "disagree": 0}, "on_each_pair's_order": {"agree": 1, "disagree": 0}, "mean_difference": 0.045, "mean_absolute_difference_as_percent_of_the_mean_size": 7.7, "mean_absolute_difference_in_changes_between_members_as_percent_of_their_mean_size": 17.6}, "ωB97M-V against r²SCAN+rVV10": {"on_each_member's_sign": {"agree": 2, "disagree": 0}, "on_each_pair's_order": {"agree": 1, "disagree": 0}, "mean_difference": 0.035, "mean_absolute_difference_as_percent_of_the_mean_size": 6.0, "mean_absolute_difference_in_changes_between_members_as_percent_of_their_mean_size": 17.6}, "RPBE against r²SCAN+rVV10": {"on_each_member's_sign": {"agree": 2, "disagree": 0}, "on_each_pair's_order": {"agree": 1, "disagree": 0}, "mean_difference": 0.46, "mean_absolute_difference_as_percent_of_the_mean_size": 78.6, "mean_absolute_difference_in_changes_between_members_as_percent_of_their_mean_size": 35.3}}}, {"quantity": "the reaction energy, in eV", "methods_and_checks": ["Plane-wave PAW DFT on slabs in the DFT code, with no zero-point terms. A learned potential proposed the structures, r²SCAN+rVV10 converged them, and any other method is a single point on those. This sort of step hasn't been checked against measurements. Where 17 of our saddles' energies from the gas were set against experiments, mostly for small molecules on silicon and metals, r²SCAN+rVV10 was off by 0.38 eV on average (70% of their mean size), and too low in 16. On the same structures the error was 0.30 eV (55%) in rev-vdW-DF2, 0.28 eV (51%) in RPBE. RPBE has no dispersion term, so can put a state that dispersion binds, as it does a large adsorbed molecule, far too high. The methods' agreement is therefore also counted without it."], "members": [{"member": "H₂O", "note": "Its own record lists a doubt.", "r²SCAN+rVV10": 0.07, "HSE06-D3(BJ)": 0.22, "rev-vdW-DF2": 0.02, "RPBE": -0.85, "ωB97M-V": 0.17}, {"member": "NH₃", "r²SCAN+rVV10": 0.58, "HSE06-D3(BJ)": 0.66, "rev-vdW-DF2": 0.51, "RPBE": -0.26, "ωB97M-V": 0.69}], "agreement": {"margin": 0.03, "all methods but RPBE": {"on_each_member's_sign": {"agree": 1, "disagree": 0, "too_close_to_tell": 1}, "on_each_pair's_order": {"agree": 1, "disagree": 0}}, "all methods": {"on_each_member's_sign": {"agree": 0, "disagree": 2}, "on_each_pair's_order": {"agree": 1, "disagree": 0}}, "HSE06-D3(BJ) against r²SCAN+rVV10": {"on_each_member's_sign": {"agree": 2, "disagree": 0}, "on_each_pair's_order": {"agree": 1, "disagree": 0}, "mean_difference": 0.115, "mean_absolute_difference_as_percent_of_the_mean_size": 35.4, "mean_absolute_difference_in_changes_between_members_as_percent_of_their_mean_size": 13.7}, "rev-vdW-DF2 against r²SCAN+rVV10": {"on_each_member's_sign": {"agree": 1, "disagree": 0, "too_close_to_tell": 1}, "on_each_pair's_order": {"agree": 1, "disagree": 0}, "mean_difference": -0.06, "mean_absolute_difference_as_percent_of_the_mean_size": 18.5, "mean_absolute_difference_in_changes_between_members_as_percent_of_their_mean_size": 3.9}, "ωB97M-V against r²SCAN+rVV10": {"on_each_member's_sign": {"agree": 2, "disagree": 0}, "on_each_pair's_order": {"agree": 1, "disagree": 0}, "mean_difference": 0.105, "mean_absolute_difference_as_percent_of_the_mean_size": 32.3, "mean_absolute_difference_in_changes_between_members_as_percent_of_their_mean_size": 2.0}, "RPBE against r²SCAN+rVV10": {"on_each_member's_sign": {"agree": 0, "disagree": 2}, "on_each_pair's_order": {"agree": 1, "disagree": 0}, "mean_difference": -0.88, "mean_absolute_difference_as_percent_of_the_mean_size": 270.8, "mean_absolute_difference_in_changes_between_members_as_percent_of_their_mean_size": 15.7}}}]}